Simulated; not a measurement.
{"formula": "Mg2GaSn3", "space_group": "P4/mmm", "property": "optical response and colour of a metal", "method": {"name": "r²SCAN", "program": "dft", "known_error": "In our tests on 21 metals, its reflectance near 633 nm missed the measured one by 4 percentage points in the median, but by 19 to 28 in copper, TiN and AuAl₂, and in an earlier test by 38 in VN."}, "notes": ["The spectrum is that of independent particles, without local fields or spin–orbit coupling. The free electrons' damping isn't calculated, but taken as 0.1 eV. The transitions between bands are smeared by 0.1 eV, and their lifetimes, which would smooth peaks and dips, are left out.", "A reflectance is a flat surface's at normal incidence, and the colour is that of its mirror reflection in daylight. They and ε are means over polarisations. The film is free-standing and has that mean ε, and the sunlight is AM1.5G. The sphere is far smaller than the wavelength, and a value for a range is a mean over photon energy.", "The lowest plasmon is taken as the first energy at which ε₁ rises through zero with an ε₂ under 2, or under 5 if that zero is sharp. The strongest peak of energy loss can lie far higher. Over 8 eV ε₁ often grazes zero, so the plasmon can be many eV wide, and another zero could have counted. Its energy hasn't been tested against measurement.", "The remaining notes are on the crystal's structure and ground state.", "r²SCAN puts grey tin, the reference for Sn, about 0.1 eV per atom too far below white tin, the metal (against the real difference in Mehl et al., arXiv:2010.07168). So a metal's formation energy can be about 0.1 eV too high for each Sn atom, as our fit to measured intermetallics also finds, with a wide scatter. That changes its energy above the hull only where elemental Sn is a competing phase."], "structure": {"cell": {"a": 3.822, "c": 9.612}, "sites": [["Mg", "2g", 0, 0, 0.3252], ["Ga", "1a", 0, 0, 0], ["Sn", "1d", 0.5, 0.5, 0.5], ["Sn", "2h", 0.5, 0.5, 0.1599]], "relaxed_in": "r²SCAN", "starting_structure": "a calculated one from the Alexandria database"}, "values": {"unscreened_plasma_energy_of_free_electrons_eV": 9.1, "least_unscreened_plasma_energy_over_polarisations_eV": 8.94, "polarisation_of_plasmon_and_onset": "none, as they are those of the mean ε", "lowest_plasmon_eV": 13.22, "interband_onset_eV": null, "reflectance_percent": {"450 nm": 81, "550 nm": 81, "633 nm": 82, "650 nm": 83}, "permittivity_at_633_nm": {"ε1": -30, "ε2": 23}, "interband_ε2": {"0.5 eV": 120, "0.75 eV": 70, "1 eV": 37, "1.25 eV": 27, "1.5 eV": 31, "2 eV": 22, "3 eV": 9.7, "5 eV": 2.1}, "plasmonic_quality_−ε1/ε2_at_633_nm": 1.3, "colour_CIELAB": {"L*": 93, "a*": 0, "b*": 1, "C*": 1}, "sunlight_absorbed_by_an_opaque_piece_percent": 15, "daylight_through_a_10_nm_film_percent": 13, "width_of_hyperbolic_range_eV": 0.0, "absorption_of_a_small_sphere_in_water_um2_per_um3": {"400 to 700 nm": 6.7, "700 to 1350 nm": 1.5}, "mean_interband_ε2_from_800_to_2500_nm": 50}, "ground_state": {"method": "r²SCAN", "program": "dft", "energy_above_hull_meV_per_atom": 178, "magnetic_order": "none"}, "notes_on_the_results": {"notes": ["The free electrons' plasma energy is 9.10 eV (8.9 across c and 9.4 along c). With the transitions between bands, the lowest plasmon lies at 13.22 eV, where the mean ε₁ rises through zero and ε₂, with the free electrons' part, is 0.11.", "The mean ε₂ of the transitions between bands is already over 1 at 0.3 eV, the lowest energy that is looked at, so no onset is given. A clear window, in which it stays under 1 just above the plasmon, is looked for only where the plasmon lies under 5 eV.", "At 633 nm, depending on the polarisation, it reflects 84% across c and 77% along c, a contrast of 7 points.", "The absorption of a small sphere of it in water has no strong, clear peak between 0.5 and 5 eV, but rises to 68 μm² per μm³ by 5 eV. The sphere's plasmon needs ε₁ near −3.5 and a small ε₂."]}, "run_times": {"this_property": ["r²SCAN single point with independent-particle optics (6 atoms, 384 k-points, 192-point k-mesh for the optics, 82 bands, k·p interpolation between the k-points): 63 s on 4 vCPUs (Intel Xeon)."]}}